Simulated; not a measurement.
{"formula": "La4In5", "space_group": "P6_3/mcm", "property": "relaxed structure and formation energy", "method": {"name": "r²SCAN", "program": "dft", "known_error": "On alloys and other crystals with few anions or none in our tests, it missed measured formation enthalpies by 0.05 eV per atom and volumes by 1.5% on average. Its competing phases and elements may have used any of our builds. Put on one zero, their energies agreed within 0.13 meV per atom in nine of ten, but about one magnetic run in fifty ended in another state."}, "notes": ["A learned potential took the relaxation's first steps, and DFT finished it. No distortion of lower symmetry was looked for, except any that an order of spins or orbitals brings, so the crystal may be unstable against one.", "The hull is built from a list of measured and predicted phases of these elements, in the same method. Most of those were relaxed by a learned potential and then loosely by DFT, which in a few left the potential's cell as it was.", "The states at the Fermi level are averaged over about 0.1 eV.", "A label such as La1 counts that element's sites, in the structure's order.", "The formation energy is relative to double hcp La and tetragonal In.", "Our list of phases has no other structure of this formula, so none was compared."], "structure": {"cell": {"a": 9.717, "c": 6.738}, "sites": [["La", "2b", 0, 0, 0], ["La", "6g", 0.369, 0, 0.25], ["In", "4d", "1/3", "2/3", 0], ["In", "6g", 0.6955, 0, 0.25]], "relaxed_in": "r²SCAN", "before_relaxation": {"source": "a calculated one from the Alexandria database", "space_group": "P6_3/mcm", "cell": {"a": 9.717, "c": 6.728}, "sites": [["La", "2b", 0, 0, 0], ["La", "6g", 0.3678, 0, 0.25], ["In", "4d", "1/3", "2/3", 0], ["In", "6g", 0.6948, 0, 0.25]]}}, "values": {"formation_energy_eV_per_atom": -0.563, "energy_above_hull_meV_per_atom": 109, "cohesive_energy_eV_per_atom": 3.64, "band_gap_eV": 0.0, "states_at_fermi_level_per_eV_per_atom": 0.79, "unenhanced_sommerfeld_coefficient_mJ_per_K2_per_mol_of_atoms": 1.87, "density_g_per_cm3": 6.81, "volume_Å3_per_atom": 30.61, "magnetic_order": "none", "dimensions_of_bonding": 3, "is_polar": false, "nearest_neighbours_Å": {"La–In": 3.17, "In–In": 3.37, "La–La": 3.37}, "neighbours": {"La1": "8 La (2 at 3.37 and 6 at 3.96 Å) and 6 In at 3.40 Å", "La2": "9 In at 3.17 to 3.51 Å and 2 La at 3.96 Å", "In1": "2 In at 3.37 Å and 6 La at 3.51 Å", "In2": "7 La at 3.17 to 3.43 Å"}, "lowest_mixture_of_other_formulas": [{"formula": "LaIn", "space_group": "I4/mmm", "share_of_atoms": 0.556, "formation_energy_eV_per_atom": -0.66, "structure_is_from": "our own calculations"}, {"formula": "La3In5", "space_group": "Cmcm", "share_of_atoms": 0.444, "formation_energy_eV_per_atom": -0.686, "structure_is_by_analogy": true}], "energy_above_that_mixture_meV_per_atom": 109}, "notes_on_the_results": {"notes": ["No lower state came from starting with parallel or opposed spins."]}, "run_times": {"relaxation_and_ground_state": ["The learned potential PET-MAD, first guess at the structure, which DFT may not use (18 atoms): 13 s on 4 vCPUs (AMD EPYC).", "r²SCAN single point, 2 runs (18 atoms): 12 s (96 k-points, light settings) and 37 s (36 k-points, spin-polarised) on 4 vCPUs (AMD EPYC).", "r²SCAN single point, 10 runs: from 9 s (18 atoms, 200 k-points) to 56 s (36 atoms, 48 k-points, spin-polarised, light settings) on 16 vCPUs, summing to 4.9 min.", "r²SCAN relaxation (18 atoms, 96 k-points, 5 steps): 24 s on 16 vCPUs (Intel Xeon).", "r²SCAN single point with band energies (18 atoms, 96 k-points, bands at 68 k-points): 33 s on 16 vCPUs (Intel Xeon).", "Together these used 97 vCPU-minutes."]}}